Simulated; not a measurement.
{"formula": "SrGa12O19", "space_group": "P6_3/mmc", "property": "infrared spectrum", "method": {"name": "r²SCAN, from the harmonic vibrations at Γ and the Born charges", "program": "dft", "known_error": "In our tests of r²SCAN on 200 measured infrared and Raman lines of 41 crystals, half of the frequencies were within 1.6% and nine in ten within 7%, soft ones worst, but no intensity was compared with a measurement."}, "notes": ["By symmetry, the optical modes are 11A1g + 14E1g + 17E2g, seen in Raman spectra alone; 13A2u + 17E1u, seen in infrared spectra alone; and 3A1u + 4A2g + 13B1g + 4B1u + 3B2g + 12B2u + 15E2u, seen in neither.", "The lines are at their harmonic, transverse frequencies, and a negative one is imaginary. Stability away from Γ wasn't calculated. Intensities are areas, averaged over directions and for a mole of the formula as it's written. A relative one has the largest as 100, and is null where symmetry forbids the line. Brackets give the direction of the field that is absorbed. Only the main shares of the kinetic energy are given. A line with no motion named may still stretch bonds.", "The remaining notes are on the crystal's structure and ground state.", "The gap in r²SCAN is typically 20 to 30% too narrow, by our tests."], "caution": "Some of these results are doubtful; see the notes after them.", "values": {"infrared_active_lines": 30, "strongest_line_cm-1": null, "as_calculated_for_the_unstable_structure": {"strongest_line_cm-1": 295, "its_intensity_km_per_mol": 4433, "total_intensity_km_per_mol": 21723, "highest_polar_longitudinal_frequency_cm-1": 752, "lines": [{"frequency_cm-1": -45, "symmetry": "A2u (∥ c)", "relative_intensity": 7, "raman_active": false, "kinetic_energy": "Ga 89%"}, {"frequency_cm-1": 12, "symmetry": "B1g", "relative_intensity": null, "raman_active": false, "kinetic_energy": "Ga 84%"}, {"frequency_cm-1": 45, "symmetry": "E2u", "relative_intensity": null, "raman_active": false, "kinetic_energy": "Ga 74%, O 26%"}, {"frequency_cm-1": 53, "symmetry": "E2g", "relative_intensity": null, "raman_active": true, "kinetic_energy": "Ga 58%, Sr 25%, O 17%"}, {"frequency_cm-1": 83, "symmetry": "E1u (⊥ c)", "relative_intensity": 5, "raman_active": false, "kinetic_energy": "Sr 83%"}, {"frequency_cm-1": 84, "symmetry": "E1g", "relative_intensity": null, "raman_active": true, "kinetic_energy": "Ga 77%, O 23%"}, {"frequency_cm-1": 89, "symmetry": "E2g", "relative_intensity": null, "raman_active": true, "kinetic_energy": "Sr 68%, Ga 21%"}, {"frequency_cm-1": 93, "symmetry": "B2u", "relative_intensity": null, "raman_active": false, "kinetic_energy": "Ga 75%, O 25%"}, {"frequency_cm-1": 98, "symmetry": "A2g", "relative_intensity": null, "raman_active": false, "kinetic_energy": "Ga 56%, O 44%"}, {"frequency_cm-1": 99, "symmetry": "B1u", "relative_intensity": null, "raman_active": false, "kinetic_energy": "Ga 56%, O 44%"}, {"frequency_cm-1": 110, "symmetry": "B1g", "relative_intensity": null, "raman_active": false, "kinetic_energy": "Sr 54%, Ga 31%"}, {"frequency_cm-1": 117, "symmetry": "E1u (⊥ c)", "relative_intensity": 0, "raman_active": false, "kinetic_energy": "Ga 78%, O 20%"}, {"frequency_cm-1": 122, "symmetry": "A2u (∥ c)", "relative_intensity": 6, "raman_active": false, "kinetic_energy": "Sr 83%"}, {"frequency_cm-1": 124, "symmetry": "B2g", "relative_intensity": null, "raman_active": false, "kinetic_energy": "Ga 90%"}, {"frequency_cm-1": 125, "symmetry": "A1u", "relative_intensity": null, "raman_active": false, "kinetic_energy": "Ga 90%"}, {"frequency_cm-1": 128, "symmetry": "E2u", "relative_intensity": null, "raman_active": false, "kinetic_energy": "Ga 89%"}, {"frequency_cm-1": 145, "symmetry": "B1g", "relative_intensity": null, "raman_active": false, "kinetic_energy": "Ga 67%, Sr 25%"}, {"frequency_cm-1": 154, "symmetry": "E2g", "relative_intensity": null, "raman_active": true, "kinetic_energy": "Ga 66%, O 33%"}, {"frequency_cm-1": 158, "symmetry": "E2u", "relative_intensity": null, "raman_active": false, "kinetic_energy": "Ga 86%"}, {"frequency_cm-1": 162, "symmetry": "E1u (⊥ c)", "relative_intensity": 2, "raman_active": false, "kinetic_energy": "Ga 82%, O 16%"}, {"frequency_cm-1": 162, "symmetry": "A2g", "relative_intensity": null, "raman_active": false, "kinetic_energy": "O 66%, Ga 34%"}, {"frequency_cm-1": 162, "symmetry": "B1u", "relative_intensity": null, "raman_active": false, "kinetic_energy": "O 66%, Ga 34%"}, {"frequency_cm-1": 162, "symmetry": "E1g", "relative_intensity": null, "raman_active": true, "kinetic_energy": "Ga 92%"}, {"frequency_cm-1": 163, "symmetry": "E1u (⊥ c)", "relative_intensity": 0, "raman_active": false, "kinetic_energy": "Ga 78%, O 22%"}, {"frequency_cm-1": 166, "symmetry": "E2g", "relative_intensity": null, "raman_active": true, "kinetic_energy": "Ga 91%"}, {"frequency_cm-1": 181, "symmetry": "E2u", "relative_intensity": null, "raman_active": false, "kinetic_energy": "Ga 92%"}, {"frequency_cm-1": 181, "symmetry": "E1g", "relative_intensity": null, "raman_active": true, "kinetic_energy": "Ga 92%"}, {"frequency_cm-1": 184, "symmetry": "A1g", "relative_intensity": null, "raman_active": true, "kinetic_energy": "Ga 83%, O 17%"}, {"frequency_cm-1": 195, "symmetry": "A2u (∥ c)", "relative_intensity": 3, "raman_active": false, "kinetic_energy": "Ga 86%"}, {"frequency_cm-1": 200, "symmetry": "B1g", "relative_intensity": null, "raman_active": false, "kinetic_energy": "Ga 90%"}, {"frequency_cm-1": 206, "symmetry": "E2g", "relative_intensity": null, "raman_active": true, "kinetic_energy": "Ga 85%"}, {"frequency_cm-1": 207, "symmetry": "A1g", "relative_intensity": null, "raman_active": true, "kinetic_energy": "Ga 82%, O 18%"}, {"frequency_cm-1": 207, "symmetry": "B2u", "relative_intensity": null, "raman_active": false, "kinetic_energy": "Ga 90%"}, {"frequency_cm-1": 207, "symmetry": "A2u (∥ c)", "relative_intensity": 5, "raman_active": false, "kinetic_energy": "Ga 85%"}, {"frequency_cm-1": 209, "symmetry": "E1g", "relative_intensity": null, "raman_active": true, "kinetic_energy": "Ga 83%, O 17%"}, {"frequency_cm-1": 217, "symmetry": "E1u (⊥ c)", "relative_intensity": 0, "raman_active": false, "kinetic_energy": "Ga 62%, O 38%"}, {"frequency_cm-1": 218, "symmetry": "E2g", "relative_intensity": null, "raman_active": true, "kinetic_energy": "O 66%, Ga 33%"}, {"frequency_cm-1": 234, "symmetry": "E1u (⊥ c)", "relative_intensity": 3, "raman_active": false, "kinetic_energy": "Ga 60%, O 39%"}, {"frequency_cm-1": 240, "symmetry": "E2u", "relative_intensity": null, "raman_active": false, "kinetic_energy": "Ga 72%, O 28%"}, {"frequency_cm-1": 250, "symmetry": "E1g", "relative_intensity": null, "raman_active": true, "kinetic_energy": "O 77%, Ga 23%"}, {"frequency_cm-1": 251, "symmetry": "B1g", "relative_intensity": null, "raman_active": false, "kinetic_energy": "Ga 78%, O 18%"}, {"frequency_cm-1": 255, "symmetry": "E2g", "relative_intensity": null, "raman_active": true, "kinetic_energy": "Ga 68%, O 31%"}, {"frequency_cm-1": 279, "symmetry": "E2u", "relative_intensity": null, "raman_active": false, "kinetic_energy": "O 64%, Ga 36%"}, {"frequency_cm-1": 288, "symmetry": "B2g", "relative_intensity": null, "raman_active": false, "kinetic_energy": "O 99%"}, {"frequency_cm-1": 288, "symmetry": "A2g", "relative_intensity": null, "raman_active": false, "kinetic_energy": "O 99%"}, {"frequency_cm-1": 289, "symmetry": "B2u", "relative_intensity": null, "raman_active": false, "kinetic_energy": "Ga 89%"}, {"frequency_cm-1": 290, "symmetry": "E2g", "relative_intensity": null, "raman_active": true, "kinetic_energy": "O 94%", "motion": "stretches Ga–O"}, {"frequency_cm-1": 290, "symmetry": "E1g", "relative_intensity": null, "raman_active": true, "kinetic_energy": "O 88%", "motion": "stretches Ga–O"}, {"frequency_cm-1": 292, "symmetry": "E1u (⊥ c)", "relative_intensity": 6, "raman_active": false, "kinetic_energy": "Ga 73%, O 26%"}, {"frequency_cm-1": 295, "symmetry": "E1u (⊥ c)", "relative_intensity": 100, "raman_active": false, "kinetic_energy": "O 87%"}, {"frequency_cm-1": 301, "symmetry": "E2u", "relative_intensity": null, "raman_active": false, "kinetic_energy": "O 85%, Ga 15%"}, {"frequency_cm-1": 303, "symmetry": "A1g", "relative_intensity": null, "raman_active": true, "kinetic_energy": "Ga 89%"}, {"frequency_cm-1": 303, "symmetry": "A2u (∥ c)", "relative_intensity": 30, "raman_active": false, "kinetic_energy": "Ga 68%, O 32%"}, {"frequency_cm-1": 309, "symmetry": "E2g", "relative_intensity": null, "raman_active": true, "kinetic_energy": "Ga 51%, O 48%"}, {"frequency_cm-1": 318, "symmetry": "E1g", "relative_intensity": null, "raman_active": true, "kinetic_energy": "Ga 70%, O 30%"}, {"frequency_cm-1": 320, "symmetry": "B2u", "relative_intensity": null, "raman_active": false, "kinetic_energy": "Ga 94%"}, {"frequency_cm-1": 323, "symmetry": "E1u (⊥ c)", "relative_intensity": 19, "raman_active": false, "kinetic_energy": "O 70%, Ga 29%"}, {"frequency_cm-1": 327, "symmetry": "B1g", "relative_intensity": null, "raman_active": false, "kinetic_energy": "Ga 58%, O 42%"}, {"frequency_cm-1": 333, "symmetry": "A1g", "relative_intensity": null, "raman_active": true, "kinetic_energy": "Ga 67%, O 33%"}, {"frequency_cm-1": 336, "symmetry": "A2u (∥ c)", "relative_intensity": 46, "raman_active": false, "kinetic_energy": "O 50%, Ga 49%"}, {"frequency_cm-1": 337, "symmetry": "A1u", "relative_intensity": null, "raman_active": false, "kinetic_energy": "O 100%"}, {"frequency_cm-1": 337, "symmetry": "B1u", "relative_intensity": null, "raman_active": false, "kinetic_energy": "O 100%"}, {"frequency_cm-1": 339, "symmetry": "E2g", "relative_intensity": null, "raman_active": true, "kinetic_energy": "Ga 56%, O 43%"}, {"frequency_cm-1": 348, "symmetry": "E2u", "relative_intensity": null, "raman_active": false, "kinetic_energy": "Ga 95%"}, {"frequency_cm-1": 354, "symmetry": "E1u (⊥ c)", "relative_intensity": 4, "raman_active": false, "kinetic_energy": "Ga 90%"}, {"frequency_cm-1": 360, "symmetry": "B2u", "relative_intensity": null, "raman_active": false, "kinetic_energy": "Ga 54%, O 46%"}, {"frequency_cm-1": 364, "symmetry": "A2u (∥ c)", "relative_intensity": 21, "raman_active": false, "kinetic_energy": "Ga 58%, O 42%"}, {"frequency_cm-1": 392, "symmetry": "E2u", "relative_intensity": null, "raman_active": false, "kinetic_energy": "O 98%"}, {"frequency_cm-1": 395, "symmetry": "E1g", "relative_intensity": null, "raman_active": true, "kinetic_energy": "O 98%"}, {"frequency_cm-1": 420, "symmetry": "B1g", "relative_intensity": null, "raman_active": false, "kinetic_energy": "O 67%, Ga 33%"}, {"frequency_cm-1": 422, "symmetry": "E2g", "relative_intensity": null, "raman_active": true, "kinetic_energy": "O 90%"}, {"frequency_cm-1": 423, "symmetry": "E1g", "relative_intensity": null, "raman_active": true, "kinetic_energy": "O 90%"}, {"frequency_cm-1": 426, "symmetry": "A1g", "relative_intensity": null, "raman_active": true, "kinetic_energy": "O 67%, Ga 33%"}, {"frequency_cm-1": 427, "symmetry": "B2u", "relative_intensity": null, "raman_active": false, "kinetic_energy": "O 52%, Ga 48%"}, {"frequency_cm-1": 437, "symmetry": "A2u (∥ c)", "relative_intensity": 11, "raman_active": false, "kinetic_energy": "O 57%, Ga 43%"}, {"frequency_cm-1": 442, "symmetry": "E1u (⊥ c)", "relative_intensity": 1, "raman_active": false, "kinetic_energy": "O 95%", "motion": "stretches Ga–O"}, {"frequency_cm-1": 447, "symmetry": "E2u", "relative_intensity": null, "raman_active": false, "kinetic_energy": "O 96%", "motion": "stretches Ga–O"}, {"frequency_cm-1": 474, "symmetry": "E2g", "relative_intensity": null, "raman_active": true, "kinetic_energy": "O 87%", "motion": "stretches Ga–O"}, {"frequency_cm-1": 476, "symmetry": "E1g", "relative_intensity": null, "raman_active": true, "kinetic_energy": "O 88%", "motion": "stretches Ga–O"}, {"frequency_cm-1": 484, "symmetry": "A1g", "relative_intensity": null, "raman_active": true, "kinetic_energy": "O 76%, Ga 24%", "motion": "stretches Ga–O"}, {"frequency_cm-1": 487, "symmetry": "E1u (⊥ c)", "relative_intensity": 51, "raman_active": false, "kinetic_energy": "O 92%", "motion": "stretches Ga–O"}, {"frequency_cm-1": 488, "symmetry": "E2u", "relative_intensity": null, "raman_active": false, "kinetic_energy": "O 93%", "motion": "stretches Ga–O"}, {"frequency_cm-1": 494, "symmetry": "B2u", "relative_intensity": null, "raman_active": false, "kinetic_energy": "O 87%", "motion": "stretches Ga–O"}, {"frequency_cm-1": 495, "symmetry": "B1g", "relative_intensity": null, "raman_active": false, "kinetic_energy": "O 74%, Ga 26%", "motion": "stretches Ga–O"}, {"frequency_cm-1": 502, "symmetry": "E1g", "relative_intensity": null, "raman_active": true, "kinetic_energy": "O 88%", "motion": "stretches Ga–O"}, {"frequency_cm-1": 502, "symmetry": "E2g", "relative_intensity": null, "raman_active": true, "kinetic_energy": "O 87%", "motion": "stretches Ga–O"}, {"frequency_cm-1": 505, "symmetry": "E2u", "relative_intensity": null, "raman_active": false, "kinetic_energy": "O 90%", "motion": "stretches Ga–O"}, {"frequency_cm-1": 506, "symmetry": "E1u (⊥ c)", "relative_intensity": 69, "raman_active": false, "kinetic_energy": "O 90%", "motion": "stretches Ga–O"}, {"frequency_cm-1": 515, "symmetry": "A2u (∥ c)", "relative_intensity": 2, "raman_active": false, "kinetic_energy": "O 87%", "motion": "stretches Ga–O"}, {"frequency_cm-1": 540, "symmetry": "B1g", "relative_intensity": null, "raman_active": false, "kinetic_energy": "O 85%", "motion": "stretches Ga–O"}, {"frequency_cm-1": 553, "symmetry": "B2u", "relative_intensity": null, "raman_active": false, "kinetic_energy": "O 89%", "motion": "stretches Ga–O"}, {"frequency_cm-1": 553, "symmetry": "B2g", "relative_intensity": null, "raman_active": false, "kinetic_energy": "O 91%", "motion": "stretches Ga–O"}, {"frequency_cm-1": 553, "symmetry": "A1u", "relative_intensity": null, "raman_active": false, "kinetic_energy": "O 91%", "motion": "stretches Ga–O"}, {"frequency_cm-1": 554, "symmetry": "A2g", "relative_intensity": null, "raman_active": false, "kinetic_energy": "O 91%", "motion": "stretches Ga–O"}, {"frequency_cm-1": 554, "symmetry": "B1u", "relative_intensity": null, "raman_active": false, "kinetic_energy": "O 91%", "motion": "stretches Ga–O"}, {"frequency_cm-1": 555, "symmetry": "A2u (∥ c)", "relative_intensity": 0, "raman_active": false, "kinetic_energy": "O 89%", "motion": "stretches Ga–O"}, {"frequency_cm-1": 557, "symmetry": "A1g", "relative_intensity": null, "raman_active": true, "kinetic_energy": "O 96%", "motion": "stretches Ga–O"}, {"frequency_cm-1": 560, "symmetry": "B1g", "relative_intensity": null, "raman_active": false, "kinetic_energy": "O 96%", "motion": "stretches Ga–O"}, {"frequency_cm-1": 580, "symmetry": "E2g", "relative_intensity": null, "raman_active": true, "kinetic_energy": "O 94%", "motion": "stretches Ga–O"}, {"frequency_cm-1": 581, "symmetry": "E1g", "relative_intensity": null, "raman_active": true, "kinetic_energy": "O 95%", "motion": "stretches Ga–O"}, {"frequency_cm-1": 583, "symmetry": "E1u (⊥ c)", "relative_intensity": 15, "raman_active": false, "kinetic_energy": "O 89%", "motion": "stretches Ga–O"}, {"frequency_cm-1": 586, "symmetry": "E2u", "relative_intensity": null, "raman_active": false, "kinetic_energy": "O 92%", "motion": "stretches Ga–O"}, {"frequency_cm-1": 586, "symmetry": "E2g", "relative_intensity": null, "raman_active": true, "kinetic_energy": "O 89%", "motion": "stretches Ga–O"}, {"frequency_cm-1": 589, "symmetry": "E1u (⊥ c)", "relative_intensity": 5, "raman_active": false, "kinetic_energy": "O 91%", "motion": "stretches Ga–O"}, {"frequency_cm-1": 604, "symmetry": "E1g", "relative_intensity": null, "raman_active": true, "kinetic_energy": "O 93%", "motion": "stretches Ga–O"}, {"frequency_cm-1": 606, "symmetry": "E2u", "relative_intensity": null, "raman_active": false, "kinetic_energy": "O 94%", "motion": "stretches Ga–O"}, {"frequency_cm-1": 629, "symmetry": "E2g", "relative_intensity": null, "raman_active": true, "kinetic_energy": "O 91%", "motion": "stretches Ga–O"}, {"frequency_cm-1": 629, "symmetry": "E1u (⊥ c)", "relative_intensity": 51, "raman_active": false, "kinetic_energy": "O 91%", "motion": "stretches Ga–O"}, {"frequency_cm-1": 632, "symmetry": "A2u (∥ c)", "relative_intensity": 24, "raman_active": false, "kinetic_energy": "O 87%", "motion": "stretches Ga–O"}, {"frequency_cm-1": 662, "symmetry": "B1g", "relative_intensity": null, "raman_active": false, "kinetic_energy": "O 91%", "motion": "stretches Ga–O"}, {"frequency_cm-1": 662, "symmetry": "A1g", "relative_intensity": null, "raman_active": true, "kinetic_energy": "O 91%", "motion": "stretches Ga–O"}, {"frequency_cm-1": 667, "symmetry": "E1u (⊥ c)", "relative_intensity": 0, "raman_active": false, "kinetic_energy": "O 97%", "motion": "stretches Ga–O"}, {"frequency_cm-1": 667, "symmetry": "E2g", "relative_intensity": null, "raman_active": true, "kinetic_energy": "O 97%", "motion": "stretches Ga–O"}, {"frequency_cm-1": 669, "symmetry": "E2u", "relative_intensity": null, "raman_active": false, "kinetic_energy": "O 97%", "motion": "stretches Ga–O"}, {"frequency_cm-1": 669, "symmetry": "E1g", "relative_intensity": null, "raman_active": true, "kinetic_energy": "O 98%", "motion": "stretches Ga–O"}, {"frequency_cm-1": 705, "symmetry": "B2u", "relative_intensity": null, "raman_active": false, "kinetic_energy": "O 84%, Ga 16%", "motion": "stretches Ga–O"}, {"frequency_cm-1": 715, "symmetry": "A2u (∥ c)", "relative_intensity": 0, "raman_active": false, "kinetic_energy": "O 99%", "motion": "stretches Ga–O"}, {"frequency_cm-1": 716, "symmetry": "B2u", "relative_intensity": null, "raman_active": false, "kinetic_energy": "O 97%", "motion": "stretches Ga–O"}, {"frequency_cm-1": 730, "symmetry": "A1g", "relative_intensity": null, "raman_active": true, "kinetic_energy": "O 98%", "motion": "stretches Ga–O"}, {"frequency_cm-1": 730, "symmetry": "B1g", "relative_intensity": null, "raman_active": false, "kinetic_energy": "O 99%", "motion": "stretches Ga–O"}, {"frequency_cm-1": 739, "symmetry": "A1g", "relative_intensity": null, "raman_active": true, "kinetic_energy": "O 96%", "motion": "stretches Ga–O"}, {"frequency_cm-1": 740, "symmetry": "B2u", "relative_intensity": null, "raman_active": false, "kinetic_energy": "O 96%", "motion": "stretches Ga–O"}, {"frequency_cm-1": 748, "symmetry": "A2u (∥ c)", "relative_intensity": 1, "raman_active": false, "kinetic_energy": "O 96%", "motion": "stretches Ga–O"}, {"frequency_cm-1": 753, "symmetry": "B1g", "relative_intensity": null, "raman_active": false, "kinetic_energy": "O 95%", "motion": "stretches Ga–O"}, {"frequency_cm-1": 771, "symmetry": "B2u", "relative_intensity": null, "raman_active": false, "kinetic_energy": "O 98%", "motion": "stretches Ga–O"}, {"frequency_cm-1": 771, "symmetry": "A1g", "relative_intensity": null, "raman_active": true, "kinetic_energy": "O 98%", "motion": "stretches Ga–O"}]}}, "structure": {"cell": {"a": 5.799, "c": 22.78}, "sites": [["Sr", "2c", "1/3", "2/3", 0.25], ["Ga", "2a", 0, 0, 0], ["Ga", "2b", 0, 0, 0.25], ["Ga", "4f", "1/3", "2/3", 0.5273], ["Ga", "4f", "1/3", "2/3", 0.69], ["Ga", "12k", 0.1681, 0.3362, 0.1095], ["O", "4e", 0, 0, 0.1501], ["O", "4f", "1/3", "2/3", 0.0553], ["O", "6h", 0.8177, 0.6354, 0.25], ["O", "12k", 0.1554, 0.3108, 0.5526], ["O", "12k", 0.4955, 0.991, 0.1502]], "relaxed_in": "r²SCAN", "starting_structure": "a calculated one from the Materials Cloud three-dimensional crystals database, as copied in the data set Massive Atomic Diversity"}, "ground_state": {"method": "r²SCAN", "program": "dft", "energy_above_hull_meV_per_atom": 0, "magnetic_order": "none"}, "notes_on_the_results": {"notes": ["No line or strength counts as a value, since the structure is unstable.", "The Born charges, as means over directions and each element's atoms, are 2.62 for Sr, 3.17 for Ga and −2.14 for O.", "An imaginary frequency means that in r²SCAN the crystal would distort along that vibration. Moving the atoms along the vibration at 45i cm⁻¹ would lower the space group to P6_3mc."]}, "run_times": {"this_property": ["r²SCAN DFPT Γ-point phonons, permittivity and Born charges with their ground state (64 atoms, 50 k-points, 72-point k-mesh for the field's response in a reduced basis): 75 min on 32 vCPUs (AMD EPYC)."]}}